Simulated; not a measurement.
{"material": "amorphous SiO₂/largely crystalline HfO₂ with an oxide layer of 50% Ge and 50% Sr", "family": "dipole layers between amorphous silica and largely crystalline hafnia", "design": {"dopant": "Ge", "codopant": "Sr", "share": 50}, "added_cations_1e14_per_cm2": {"Ge": 3.63, "Sr": 3.63}, "method": "Learned potentials made this structure. NEP89 quenched the two films, and PET-MAD relaxed them, and then, with every mass set to 25 u, melted the middle of the stack at 5000 K, held it at 3200 K for 4.5 ps, cooled it to 1400 K in 9 ps and then to 100 K, and relaxed it. r²SCAN at 500 eV (PAW, Γ point, dipole correction) then relaxed it for up to 12 steps, towards 0.12 eV/Å. Atoms tagged 0 stayed where the potentials put them, and those tagged 2 moved as one body. The undoped stacks' and crystalline oxides' values were calculated beforehand in the DFT code, with the same PAW files. A threshold shift is the vacuum step of a blank, which is the same stack with a layer of HfO₂, less this stack's.", "check_against_measurements": "This method missed its check: for six elements, differences between mean shifts were 0.32 V off, where 0.25 was allowed and predicting no change gives 0.44. That supports a large change's direction, and not its size. The other quantities are unchecked. No measured shift was compared for Ge. Measured with Sr alone, in other stacks: the most negative of five caps of unknown dose (Kirsch et al., Applied Physics Letters, 2008), whose shifts were 0.25 to 0.6 V in size (Sivasubramani et al., VLSI Symposium 2007).", "limits": "There is no silicon channel, gate metal or fixed charge, and the layer was put at the interface by hand. The potentials have no explicit long-range electrostatics. PET-MAD's energies favour large dipoles more than r²SCAN's do, so it probably exaggerates differences between layers. The slab's free faces can set its gap. The melt's height is fixed by an assumed volume for each oxide, which the added thickness mostly repeats.", "note": "This is one small glass. Its step scatters from glass to glass by 0.6 to 1.2 V, depending on the layer, so only the mean of many is a prediction. A state's shares are as the DFT code divides it among the atoms, and another division would give other shares.", "zero_of_the_shifts": "The blank only adds HfO₂ to HfO₂, which should shift nothing, yet its vacuum step lies 0.26 ± 0.05 V from that of the stack with no layer, for an unknown cause. So the zero of these shifts is unsure by about that much, and those from the blank were mostly more negative than the measured ones.", "threshold_shift_of_all_cells_V": {"mean": -0.64, "standard_error": 0.074, "cells": 128, "mean_from_the_stack_with_no_layer": -0.375}, "r2SCAN": {"vacuum_step_hafnia_less_silica_eV": -2.124, "slab_gap_eV": 3.469, "highest_filled_state_shares": {"O": 0.95, "Si": 0.04, "Hf": 0.0, "Sr": 0.01, "Ge": 0.0}, "lowest_empty_state_shares": {"O": 0.59, "Si": 0.01, "Hf": 0.25, "Sr": 0.03, "Ge": 0.12}, "threshold_shift_V": 0.835, "largest_force_left_eV_per_angstrom": 0.097, "dopants": {"Ge": {"effective_coordination_number": 3.97, "oxygen_bond_angstrom": 1.752, "share_of_its_oxygens_on_Si": 0.2, "share_of_its_oxygens_on_Hf": 0.67}, "Sr": {"effective_coordination_number": 5.2, "oxygen_bond_angstrom": 2.536, "share_of_its_oxygens_on_Si": 0.57, "share_of_its_oxygens_on_Hf": 0.57}}, "Si_O_Si_bridges": 42, "oxygens_on_one_Si": 12, "O_O_bonds": 0}, "structure_from_the_learned_potentials": {"cell_angstrom": [10.5, 10.5, 29.0], "elements": "O O O Si O Si Si Si Si O O O Si O O Si O O Si O Si O O Si O Si O Si O Si O O O O O Si O O Si O Si O O O O O O Si O O O O O O O Si O Si Si Si Si O Si O O O O O Si O O O O Hf O Hf Hf O O O O O O O O O Hf Hf O O O Hf O Hf O O O O Hf O Hf O O O Hf O Hf Hf O O O O Hf Hf Hf O Hf Hf O Hf O O O Hf Hf Hf O O O Hf O Hf O O O O O O O O Hf O O O Sr O Ge O Ge Sr O Ge O O O O Ge O Sr O O O O Sr", "tags": "10100111100101111100001100001000111111010101001000010001111010110101010022122122122221112121112222212211211121221221111211112212122111212111122211111111111111111111", "positions_angstrom": [[5.268, 2.463, 16.217], [8.64, 5.703, 7.516], [2.066, 9.696, 8.964], [5.654, 4.928, 6.706], [6.681, 10.021, 8.816], [6.141, 1.055, 9.093], [10.357, 2.982, 11.269], [2.266, 6.446, 11.597], [1.364, 4.671, 9.237], [6.353, 4.644, 8.153], [8.553, 8.902, 7.398], [0.643, 9.998, 11.662], [1.719, 0.686, 8.497], [3.216, 9.734, 11.392], [8.952, 6.609, 11.625], [9.669, 10.374, 11.135], [5.755, 9.713, 11.837], [2.512, 1.004, 12.782], [2.967, 1.622, 5.928], [2.766, 3.223, 5.617], [8.082, 9.222, 8.895], [2.188, 3.916, 7.986], [7.723, 8.026, 9.951], [2.027, 0.311, 11.393], [8.873, 7.211, 5.369], [7.969, 4.474, 8.363], [9.904, 9.843, 5.357], [2.728, 4.519, 6.571], [2.112, 5.107, 10.615], [0.227, 0.651, 5.898], [0.451, 7.987, 6.738], [4.494, 1.259, 5.435], [9.299, 3.951, 12.087], [9.312, 10.058, 9.6], [8.312, 4.69, 9.875], [2.83, 8.328, 9.32], [1.709, 1.296, 10.068], [5.463, 5.67, 14.198], [8.563, 2.838, 5.975], [9.574, 1.507, 11.401], [8.208, 5.837, 5.945], [7.078, 1.927, 10.003], [2.876, 1.287, 7.522], [6.733, 3.012, 14.281], [8.455, 3.114, 7.589], [5.592, 3.574, 5.841], [1.088, 6.574, 12.829], [9.53, 8.482, 6.184], [0.432, 0.506, 7.514], [6.58, 5.996, 5.898], [1.726, 0.815, 5.236], [1.973, 7.613, 10.487], [4.114, 5.325, 6.832], [0.811, 6.047, 8.525], [7.326, 1.817, 5.56], [7.98, 7.946, 11.558], [4.748, 0.72, 9.927], [4.692, 9.764, 10.664], [6.802, 5.985, 13.378], [1.43, 6.865, 7.273], [6.613, 1.928, 15.487], [1.761, 5.754, 6.122], [8.385, 5.102, 11.398], [0.23, 3.586, 9.796], [8.563, 4.352, 5.289], [6.942, 4.952, 12.114], [5.712, 1.647, 7.673], [4.422, 8.525, 9.634], [5.797, 2.002, 6.102], [8.65, 9.407, 12.019], [2.737, 7.598, 7.903], [9.898, 2.016, 5.594], [8.217, 3.186, 21.951], [9.691, 10.185, 23.335], [6.465, 0.015, 17.997], [9.693, 3.185, 23.336], [1.854, 8.434, 22.232], [4.452, 8.273, 18.878], [0.487, 4.933, 23.703], [2.967, 6.684, 21.948], [6.859, 3.164, 18.269], [5.688, 6.686, 21.754], [8.546, 1.436, 23.764], [3.295, 4.935, 23.762], [8.215, 6.688, 21.952], [6.922, 8.416, 20.004], [5.433, 3.193, 19.643], [3.007, 8.284, 17.309], [0.486, 8.435, 23.706], [1.295, 3.717, 17.691], [5.687, 10.185, 21.754], [5.387, 10.397, 19.666], [0.695, 1.953, 14.791], [8.197, 4.699, 18.592], [0.44, 3.184, 21.747], [5.735, 1.434, 23.711], [2.969, 3.185, 21.947], [8.546, 8.437, 23.764], [4.441, 3.184, 23.338], [9.68, 7.59, 18.84], [7.104, 1.436, 22.239], [3.294, 1.436, 23.761], [1.865, 6.559, 17.836], [1.388, 1.463, 20.034], [7.106, 4.936, 22.238], [7.024, 6.483, 18.057], [5.605, 6.577, 19.503], [0.581, 10.267, 19.367], [0.438, 10.184, 21.749], [4.536, 4.942, 19.25], [0.438, 6.685, 21.749], [8.547, 4.938, 23.763], [4.71, 4.03, 15.065], [7.102, 8.436, 22.241], [1.856, 4.933, 22.232], [4.326, 1.495, 19.485], [0.744, 6.627, 19.655], [6.3, 9.491, 16.22], [6.909, 4.97, 20.188], [4.438, 10.184, 23.339], [8.166, 8.825, 17.111], [6.865, 1.326, 20.127], [9.875, 5.119, 19.603], [8.339, 6.92, 16.029], [1.855, 1.435, 22.232], [9.691, 6.685, 23.335], [8.889, 5.132, 16.776], [5.736, 4.934, 23.708], [3.648, 5.022, 16.402], [4.439, 6.684, 23.338], [5.69, 3.184, 21.754], [8.237, 1.328, 18.338], [10.044, 7.69, 15.178], [4.385, 9.167, 16.198], [3.293, 8.435, 23.76], [1.527, 8.477, 20.097], [0.486, 1.436, 23.703], [10.164, 0.787, 17.806], [2.278, 7.893, 15.287], [8.973, 10.106, 19.501], [0.626, 3.35, 19.553], [2.966, 10.185, 21.948], [8.215, 10.186, 21.951], [5.734, 8.435, 23.713], [6.678, 1.46, 12.218], [1.796, 4.924, 20.169], [8.294, 8.605, 18.88], [6.812, 7.472, 12.619], [1.977, 5.048, 16.848], [9.382, 3.694, 14.879], [8.026, 1.78, 16.307], [1.865, 2.388, 13.611], [1.743, 9.665, 17.725], [1.114, 3.15, 12.245], [6.402, 0.418, 14.844], [3.652, 6.587, 12.306], [1.02, 6.897, 14.552], [3.271, 3.304, 14.035], [4.5, 8.269, 13.572], [6.707, 7.84, 15.276], [9.209, 2.86, 19.129], [1.021, 5.284, 15.351], [8.109, 5.803, 14.325], [0.281, 10.264, 15.778]]}, "structure_after_r2SCAN": {"cell_angstrom": [10.5, 10.5, 29.0], "elements": "O O O Si O Si Si Si Si O O O Si O O Si O O Si O Si O O Si O Si O Si O Si O O O O O Si O O Si O Si O O O O O O Si O O O O O O O Si O Si Si Si Si O Si O O O O O Si O O O O Hf O Hf Hf O O O O O O O O O Hf Hf O O O Hf O Hf O O O O Hf O Hf O O O Hf O Hf Hf O O O O Hf Hf Hf O Hf Hf O Hf O O O Hf Hf Hf O O O Hf O Hf O O O O O O O O Hf O O O Sr O Ge O Ge Sr O Ge O O O O Ge O Sr O O O O Sr", "tags": "10100111100101111100001100001000111111010101001000010001111010110101010022122122122221112121112222212211211121221221111211112212122111212111122211111111111111111111", "positions_angstrom": [[5.466, 2.608, 16.17], [8.64, 5.703, 7.516], [2.079, 9.706, 8.976], [5.654, 4.928, 6.706], [6.681, 10.021, 8.816], [6.179, 1.07, 9.079], [10.411, 3.006, 11.257], [2.354, 6.46, 11.563], [1.39, 4.685, 9.23], [6.353, 4.644, 8.153], [8.553, 8.902, 7.398], [0.686, 10.007, 11.624], [1.719, 0.686, 8.497], [3.267, 9.762, 11.385], [9.042, 6.624, 11.578], [9.707, 10.403, 11.116], [5.804, 9.783, 11.817], [2.536, 1.038, 12.75], [2.967, 1.622, 5.928], [2.766, 3.223, 5.617], [8.082, 9.222, 8.895], [2.188, 3.916, 7.986], [7.753, 8.023, 9.939], [2.066, 0.323, 11.363], [8.873, 7.211, 5.369], [7.969, 4.474, 8.363], [9.904, 9.843, 5.357], [2.728, 4.519, 6.571], [2.173, 5.128, 10.584], [0.227, 0.651, 5.898], [0.451, 7.987, 6.738], [4.494, 1.259, 5.435], [9.355, 3.978, 12.075], [9.302, 10.088, 9.594], [8.326, 4.677, 9.873], [2.877, 8.35, 9.298], [1.735, 1.32, 10.055], [5.597, 5.831, 14.214], [8.563, 2.838, 5.975], [9.649, 1.534, 11.401], [8.208, 5.837, 5.945], [7.139, 1.933, 9.976], [2.876, 1.287, 7.522], [6.844, 3.24, 14.201], [8.455, 3.114, 7.589], [5.592, 3.574, 5.841], [1.166, 6.664, 12.769], [9.53, 8.482, 6.184], [0.432, 0.506, 7.514], [6.58, 5.996, 5.898], [1.726, 0.815, 5.236], [2.06, 7.633, 10.477], [4.114, 5.325, 6.832], [0.811, 6.047, 8.525], [7.326, 1.817, 5.56], [8.078, 7.963, 11.527], [4.791, 0.783, 9.941], [4.736, 9.811, 10.645], [6.922, 6.073, 13.362], [1.43, 6.865, 7.273], [6.818, 2.15, 15.402], [1.761, 5.754, 6.122], [8.447, 5.125, 11.375], [0.254, 3.613, 9.786], [8.563, 4.352, 5.289], [7.019, 5.013, 12.121], [5.712, 1.647, 7.673], [4.463, 8.586, 9.598], [5.797, 2.002, 6.102], [8.737, 9.403, 12.005], [2.737, 7.598, 7.903], [9.898, 2.016, 5.594], [8.481, 3.518, 21.809], [9.954, 10.517, 23.193], [6.722, 0.289, 17.855], [9.956, 3.517, 23.193], [2.117, 8.767, 22.09], [4.704, 8.564, 18.725], [0.75, 5.265, 23.561], [3.23, 7.017, 21.806], [7.128, 3.482, 18.127], [5.951, 7.019, 21.612], [8.809, 1.768, 23.622], [3.558, 5.267, 23.62], [8.479, 7.02, 21.81], [7.189, 8.728, 19.86], [5.701, 3.522, 19.491], [3.222, 8.556, 17.169], [0.75, 8.768, 23.564], [1.538, 3.961, 17.592], [5.95, 10.517, 21.612], [5.655, 10.719, 19.523], [0.841, 2.139, 14.755], [8.479, 4.995, 18.486], [0.704, 3.516, 21.605], [5.998, 1.767, 23.569], [3.232, 3.517, 21.805], [8.81, 8.769, 23.622], [4.704, 3.516, 23.196], [9.906, 7.84, 18.667], [7.367, 1.768, 22.097], [3.557, 1.768, 23.619], [2.108, 6.822, 17.704], [1.661, 1.774, 19.908], [7.369, 5.268, 22.096], [7.288, 6.792, 17.912], [5.868, 6.895, 19.362], [0.848, 10.592, 19.216], [0.701, 10.516, 21.606], [4.808, 5.265, 19.106], [0.702, 7.018, 21.607], [8.81, 5.27, 23.621], [4.86, 4.132, 14.974], [7.365, 8.769, 22.099], [2.119, 5.266, 22.09], [4.61, 1.818, 19.35], [0.985, 6.934, 19.517], [6.499, 9.732, 16.087], [7.168, 5.296, 20.052], [4.701, 10.517, 23.196], [8.415, 9.123, 16.945], [7.138, 1.641, 19.984], [10.137, 5.406, 19.529], [8.525, 7.148, 15.932], [2.118, 1.768, 22.089], [9.955, 7.018, 23.193], [9.167, 5.389, 16.68], [5.999, 5.266, 23.566], [3.866, 5.174, 16.313], [4.702, 7.016, 23.196], [5.953, 3.516, 21.611], [8.494, 1.626, 18.205], [10.23, 7.896, 15.073], [4.581, 9.416, 16.037], [3.557, 8.767, 23.618], [1.769, 8.788, 19.952], [0.749, 1.768, 23.561], [10.413, 1.094, 17.68], [2.46, 8.087, 15.176], [9.244, 10.381, 19.366], [0.875, 3.651, 19.441], [3.229, 10.518, 21.806], [8.478, 10.518, 21.809], [5.997, 8.767, 23.571], [6.512, 1.646, 12.166], [2.054, 5.245, 20.03], [8.551, 8.901, 18.713], [6.898, 7.523, 12.566], [2.207, 5.29, 16.749], [9.592, 3.895, 14.783], [8.256, 2.052, 16.18], [1.996, 2.486, 13.54], [1.971, 9.945, 17.572], [1.183, 3.234, 12.205], [6.66, 0.651, 14.719], [3.731, 6.561, 12.3], [1.191, 7.08, 14.461], [3.453, 3.347, 13.926], [4.623, 8.298, 13.517], [6.892, 8.072, 15.182], [9.463, 3.158, 19.002], [1.235, 5.488, 15.276], [8.246, 5.962, 14.292], [0.424, 10.452, 15.666]]}, "run_times": ["melt and quench of 2 cells with the learned potential PET-MAD, 64 runs (164 atoms): 3,518 to 6,139 s each on 4 vCPUs (AMD EPYC).", "r²SCAN relaxation, 128 runs (164 atoms): 112 to 991 s each on 16 vCPUs (AMD EPYC, Intel Xeon).", "HSE06 single point, 4 runs (164 atoms): 433 to 729 s each on 16 vCPUs (AMD EPYC, Intel Xeon)."]}